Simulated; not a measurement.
{"title": "A matched pair for the selective deposition of Ga₂O₃: GaCl₃, with aniline as the inhibitor, on Mo(110) and on SiO₂", "precursor": "GaCl₃ [gallium trichloride]", "inhibitor": "aniline", "co-reactant": "H₂O [water]", "series": ["Selective deposition: each precursor, after aniline, on two surfaces. The first is bare Mo(110), and the second is amorphous SiO₂ with 4.1 OH per nm²"], "method": "Plane-wave PAW DFT, on periodic slabs. Learned potentials quenched any glass and proposed the poses and paths, and r²SCAN+rVV10 refined the lowest, so it gives the structures, bond lengths and charges. The other functionals' energies are single points on those structures, with hybrids only where the slab has a gap. A lower pose or path may exist, and only a few sorts of first reaction were searched. On a layer those were up to three sorts at what is left of the surface, and one attack on the inhibitor.", "known_errors": "Such calculations failed our test of whether they predict a measured selectivity. A kinetic rule, which we fixed beforehand, turned their energies into a call of growth on one surface, on the other, or with no selectivity. It was right for 22 of 50 published cases (44%), where always saying “no selectivity” is right for 25. Of the 25 selective cases it got 6 and had 3 backwards, and it called 9 of the other 25 selective. Where all the functionals agreed it was right for 19 of 38. On 24 further cases it got 11, as does that same guess. This tests the slabs, the energies and that rule together, and says nothing of any one energy's accuracy. The simpler comparisons of rates that are given here weren't tested themselves, and neither they nor the methods' agreement should be read as a forecast of whether or where a film grows. Each surface is one small, ideal patch, which is taken to stay as it is. A rate is that of the most reactive site that was found, however scarce, so a face with few such sites can seem as reactive as one with many. Steps, grain boundaries, dirt, later reactions, the precursor's decomposition in the gas and the growth of nuclei are left out, so a ratio of first steps' rates isn't a film's selectivity. This method's transition states missed our check against measurements: r²SCAN+rVV10 put 18 of 19, mostly of small molecules on silicon and metals, lower against the gas than experiments do, and was off by 0.38 eV on average (76% of their mean size, or 3.7 decades in a rate at 250 °C), and rev-vdW-DF2 by 0.30 eV (59%). A second check judged r²SCAN+rVV10's mean errors by pass marks that we fixed beforehand. Its measurements are mostly of small molecules, and its desorptions mostly of weakly bound ones, near 200 K. The 55 free-energy barriers to desorption from metals were 22% off, mostly too high, which passes, but is no better than guessing one value for all (rev-vdW-DF2 was 30% off, mostly too low, and misses). Without Au and Ag r²SCAN+rVV10's error is 32%, which would miss. The 31 on bare oxides and graphite were 18% off, which passes (rev-vdW-DF2 was 29% off, and misses). The 20 prefactors of desorption were 1.5 decades off, mostly too high, which only just passes, but is no better than guessing one value for all. The 16 free-energy barriers to a first reaction on metals were 26% off, mostly too low, which misses (rev-vdW-DF2 was 26% off, mostly too low, and misses). The 14 free-energy barriers to a layer's decomposition on metals were 51% off, mostly too high, which misses, and is no better than guessing one value for all (rev-vdW-DF2 was 50% off, and misses). The worst was four times too high, in a perfect layer that left its fragments no free site, and 3 more layers gave no value. The 10 chances that a precursor reacts at a collision were 4.2 decades off, too high in 8, which misses, and is no better than guessing one value for all (rev-vdW-DF2 was 4.0 decades off, too high in 8, and misses). About half of those references are our estimates from the dose that saturates a face, whereas the calculation is for its best site. The 12 chances that H₂ or CH₄ reacts at a collision with a metal were 1.6 decades off, too high in 12, which passes (rev-vdW-DF2 was 1.0 decades off, too high in 10, and passes). The 43 full layers' densities were 27% off, which misses. On metals the outcome was right for 42 of 43 molecules that react on heating, and 18 of 27 that leave whole, which misses. Another 5 of its slowest cases hadn't ended. No rate was checked for a precursor of Mo, Ru or Hf, on a native oxide, or for any precursor on a layer. The SiO₂ slab isn't in its lowest form. The values here count from the slab as it was prepared, unless they say otherwise.", "definitions": "Energies are electronic ones, in eV, with no zero-point term. A binding energy, a top and a reaction energy count from the surface and the molecule apart, and are negative where they lie lower. A reaction's top is its highest saddle, or what stands in for one, and its products may lie higher still. Its barrier is that top above the whole molecule's bound state, as it's given. No barrier was searched between that state and the gas or a path's start, so the desorption barrier is taken as the binding's size. A reaction's values are those of the site where its path was followed, and its product may lie lower at another. A table of the fastest reaction's rates takes each method's own fastest at each temperature. But on a layer each reaction's way in from the gas was followed too, and gives the top where it's the harder step. A layer's loss counts from the intact layer, with any co-reactant apart. It's that of one of the better-held molecules, so a weaker one may go sooner, and the last ones later. A method that has no value for it is given r²SCAN+rVV10's in the fates. Those and the uptakes are a freshly dosed layer's, before any co-reactant. A star marks what is bound to the surface, and ·H a molecule or ligand that has taken up a hydrogen.", "rates": {"about": "Rates are by transition-state theory, from each named method's energies on r²SCAN+rVV10's structures, with a value for each temperature. The spread is the range of the methods' logarithms. rev-vdW-DF2 and optB88-vdW are close kin, so their agreement shows little. Gases are ideal, with their translation, rigid rotation, symmetry number and spin. Calculated vibrations are r²SCAN+rVV10's harmonic ones, of the whole molecule and of the surface's light atoms that it engages. A small imaginary one counts as real, and any under 50 cm⁻¹ is raised to that. Vibrations from the clean face are r²SCAN+rVV10's harmonic ones for the same sort of state without the inhibitor, so they leave out any entropy that crowding takes. Estimated vibrations come from a rule of ours, which turns a gas's rigid motions into soft vibrations and is fitted to calculated ones, so their prefactors are only typical ones. On 919 calculated states, most of them outside that fit, it misses the free energy's thermal part by 12% on average (about 13-fold in a rate at 280 °C), and by far more with bulky ligands, so it's shifted to match a like calculated state where there is one. Every site is taken to cover 0.2 nm², to match the calculated one, to ignore its neighbours and to trap each molecule that strikes it while it's empty. Desorption follows from that by detailed balance. “At once” marks a constant over kT/h, about 10¹³ s⁻¹, where this theory fails and no spread is given. A reaction's rate is how fast an unreacted site is converted for good, if that were its only reaction. A product can fall back until its by-product leaves, or until a further step uses it up, which is assumed to take a second. Only the time that a site spends unreacted is counted, so a rate can exceed that step's. A reaction with no barrier, whose product lies below the bound molecule, is taken straight from the gas, with no wait as that molecule, so its rate is an upper limit. A layer's group that leaves as a molecule counts as lost only once it's in the gas. An H atom that splits off an arriving molecule on a metal is assumed not to return. The rate includes the wait for a molecule, so it can't exceed the collisions, and methods that all reach that limit may still differ on the barrier. Tunnelling, other conformers and a weakly bound molecule's free gliding are left out, so the spread isn't the whole error. These are single steps on an ideal face, and not rates of growth.", "celsius": [150, 250, 350], "pressures_Pa": {"precursor": 10, "inhibitor": 100, "co-reactant": 100}}, "surfaces": {"Mo(110)": {"is": "bare Mo(110)", "work_function_eV": {"r²SCAN+rVV10": 4.74}}, "SiO₂": {"is": "amorphous SiO₂ with 4.1 OH per nm²", "note": "This is one patch of 1.5 nm² of one glass, whose sites differ from each other and from other patches'. It has strained small rings, and hollows about 5 Å deep.", "slab's_band_edges_from_the_vacuum_eV": {"r²SCAN+rVV10": {"highest_filled": -8.15, "lowest_empty": -1.93}, "HSE06-D3(BJ)": {"highest_filled": -9.09, "lowest_empty": -1.75}}}}, "precursor_on_the_clean_surfaces": {"Mo(110)": {"cell": "1.12 nm², 64 atoms before the gas, 3×3 k-points and 510 eV", "doubts": ["Some of these results are doubtful; see the notes after them."], "whole_molecule": "No adsorbed state in which it stays whole is given.", "fastest_reaction_by_r²SCAN+rVV10_at_250_C": {"equation": "GaCl₃ → Ga* + Cl* + Cl* + Cl*, in which further bonds part too", "doubts": ["Some of these results are doubtful; see the notes after them."], "sort": "scission of its Ga–Cl bond", "bader_charge_of_the_gas's_atoms_at_its_end_e": -1.85, "reaction_energy_eV": {"r²SCAN+rVV10": -5.3, "rev-vdW-DF2": -5.1, "optB88-vdW": -5.03, "spread": "0.27 eV (5%)"}, "vibrations": "calculated", "notes_on_the_results": {"doubts": ["No barrier was found on the path to its product, so its rate is an upper limit.", "In its product's settled form a further bond (Ga–Cl) is 38% longer than in the gas, and so has all but parted.", "Bonds other than its own changed too, and the energies include that.", "Its reaction energy is that of a lower form of the product, to which no way was calculated."]}}, "notes_on_the_results": {"doubts": ["No bound state of the whole molecule was found, as the poses that DFT relaxed reacted.", "The search for poses also met a reacted state (GaCl₃ → Ga* + Cl* + Cl* + Cl*) at about -5.8 eV in r²SCAN+rVV10, below the bound molecule and every product on the surface that is given. No path to it is given, so the molecule may be held more firmly than these values and rates suggest."]}}, "SiO₂": {"cell": "1.45 nm², 101 atoms before the gas, 1×1 k-points and 540 eV", "whole_molecule": {"held_by": "1 bond between its Ga and the face's O and 1 hydrogen bond between its Cl and the face's H", "shortest_distances_Å": {"its Ga to the face's O": 1.99, "its Cl to the face's H": 2.29}, "its_most_stretched_bond": "Ga–Cl, by 4%", "bader_charge_of_the_bound_molecule_e": -0.07, "binding_energy_eV": {"r²SCAN+rVV10": -1.38, "rev-vdW-DF2": -1.14, "optB88-vdW": -1.25, "HSE06-D3(BJ)": -1.35, "ωB97M-V": -1.32, "spread": "0.24 eV (17%)"}, "vibrations": "calculated", "desorption": {"log10_prefactor_per_second_at_250_C": 16.9, "log10_rate_constant_per_second": {"r²SCAN+rVV10": [1.5, 4.5, 6.5], "rev-vdW-DF2": [4.4, 6.8, 8.4], "optB88-vdW": [3.0, 5.7, 7.5], "HSE06-D3(BJ)": [1.8, 4.7, 6.7], "ωB97M-V": [2.2, 5.1, 7.0], "spread": [2.9, 2.3, 1.9]}}}, "fastest_reaction_by_r²SCAN+rVV10_at_250_C": {"equation": "O–H* + GaCl₃ → O–GaCl₂* + HCl", "sort": "exchange of its Cl with the face's O–H", "lengths_at_its_top_Å": {"O–H, parting": 1.38, "H–Cl, forming": 1.42, "Ga–O, forming": 1.86}, "reaction_energy_with_the_by_product_in_the_gas_eV": {"r²SCAN+rVV10": -0.2, "rev-vdW-DF2": -0.03, "optB88-vdW": -0.12, "HSE06-D3(BJ)": -0.16, "ωB97M-V": -0.19, "spread": "0.17 eV (85%)"}, "desorption_barrier_of_the_by_product_eV": {"r²SCAN+rVV10": 0.4, "rev-vdW-DF2": 0.33, "optB88-vdW": 0.37, "HSE06-D3(BJ)": 0.34, "ωB97M-V": 0.3, "spread": "0.10 eV (25%)"}, "vibrations": "calculated", "log10_prefactor_per_second_at_250_C": 11.9}}}, "inhibitor_on_the_clean_surfaces": {"Mo(110)": {"cell": "1.12 nm², 64 atoms before the gas, 3×3 k-points and 510 eV", "whole_molecule": {"held_by": "10 bonds between its C and the face's Mo and 1 bond between its N and the face's Mo", "shortest_distances_Å": {"its C to the face's Mo": 2.2, "its N to the face's Mo": 2.3}, "its_most_stretched_bond": "C–C, by 5%", "bader_charge_of_the_bound_molecule_e": -0.97, "binding_energy_eV": {"r²SCAN+rVV10": -3.47, "rev-vdW-DF2": -3.16, "optB88-vdW": -2.94, "spread": "0.53 eV (15%)"}, "vibrations": "calculated", "desorption": {"log10_prefactor_per_second_at_250_C": 19.2, "log10_rate_constant_per_second": {"r²SCAN+rVV10": [-22.3, -14.3, -9.0], "rev-vdW-DF2": [-18.6, -11.3, -6.4], "optB88-vdW": [-16.0, -9.2, -4.7], "spread": [6.3, 5.1, 4.3]}}}, "fastest_reaction_by_r²SCAN+rVV10_at_250_C": {"equation": "aniline → NHPh* + H*, by N–H scission", "doubts": ["Some of these results are doubtful; see the notes after them."], "sort": "scission of its N–H bond", "lengths_at_its_top_Å": {"N–H, parting": 1.4}, "bader_charge_of_the_gas's_atoms_at_its_end_e": -1.69, "reaction_energy_eV": {"r²SCAN+rVV10": -3.72, "rev-vdW-DF2": -3.34, "optB88-vdW": -3.16, "spread": "0.56 eV (15%)"}, "vibrations": "calculated", "log10_prefactor_per_second_at_250_C": 13.4, "notes_on_the_results": {"doubts": ["By r²SCAN+rVV10 at 250 °C its H could return within a second, so its rate holds only if that H is carried off.", "Its reaction energy is that of a lower form of the product, to which no way was calculated."]}}, "other_reactions": [{"equation": "aniline → C₆H₆N* + H*, by C–H scission", "r²SCAN+rVV10": {"reaction_energy_eV": -3.48}}]}, "SiO₂": {"cell": "1.45 nm², 101 atoms before the gas, 1×1 k-points and 540 eV", "whole_molecule": {"held_by": "1 hydrogen bond between its N and the face's H", "shortest_distances_Å": {"its N to the face's H": 1.73}, "bader_charge_of_the_bound_molecule_e": 0.11, "binding_energy_eV": {"r²SCAN+rVV10": -1.13, "rev-vdW-DF2": -1.03, "optB88-vdW": -1.3, "HSE06-D3(BJ)": -1.16, "ωB97M-V": -1.17, "spread": "0.27 eV (24%)"}, "vibrations": "calculated", "desorption": {"log10_prefactor_per_second_at_250_C": 17.4, "log10_rate_constant_per_second": {"r²SCAN+rVV10": [5.1, 7.5, 9.0], "rev-vdW-DF2": [6.3, 9.9], "optB88-vdW": [3.1, 5.8, 7.7], "HSE06-D3(BJ)": [4.7, 7.2, 8.8], "ωB97M-V": [4.7, 7.1, 8.7]}}}, "fastest_reaction_by_r²SCAN+rVV10_at_250_C": {"equation": "OH* + aniline → NHPh* + H₂O", "doubts": ["Some of these results are doubtful; see the notes after them."], "sort": "condensation of its N–H with the face's O–H group", "lengths_at_its_top_Å": {"N–H, parting": 1.34, "O–H, parting": 1.34, "Si–N, forming": 1.85, "H–O, forming": 1.18}, "desorption_barrier_of_the_by_product_eV": {"r²SCAN+rVV10": 0.5, "rev-vdW-DF2": 0.38, "optB88-vdW": 0.46, "HSE06-D3(BJ)": 0.39, "ωB97M-V": 0.47, "spread": "0.12 eV (24%)"}, "vibrations": "calculated", "log10_prefactor_per_second_at_250_C": 11.8, "notes_on_the_results": {"doubts": ["An approximate top stands in for its transition state, so its rate is rough.", "Its top is a saddle that a separate search of ours found, and wasn't converged again here."]}}, "other_reactions": [{"equation": "aniline → NHPh* + H*, by N–H scission, opening one of the face's Si–O bonds", "r²SCAN+rVV10": {"reaction_energy_eV": -0.46}, "notes_on_the_results": {"doubts": ["At 250 °C its product mostly falls back."]}}]}}, "inhibitor_layers": {"Mo(110)": {"form": "a layer of C₆H₆N from aniline, held by N–Mo and C–Mo bonds (aniline → C₆H₆N* + ½ H₂)", "molecules_in_the_cell": 4, "molecules_per_nm2": 2.6, "height_Å": 2.8, "bonds_to_the_face": {"N–Mo": {"for_each_molecule": 2.2, "mean_Å": 2.29}, "C–Mo": {"for_each_molecule": 9.5, "mean_Å": 2.43}}, "share_of_the_face_hidden_from_above": 0.93, "widest_opening_from_above_Å": 1.1, "widest_opening_with_one_missing_Å": 4.7, "energy_of_adding_the_first_eV": {"r²SCAN+rVV10": -3.3, "rev-vdW-DF2": -3.06, "optB88-vdW": -2.84, "spread": "0.46 eV (14%)"}, "loss_by_H₂O": {"equation": "C₆H₆N* + H₂O → aniline + OH*", "doubts": ["Some of these results are doubtful; see the notes after them."], "note": "In r²SCAN+rVV10 its top is crossed far faster than this, and the rate is set by the escape of what leaves.", "reaction_energy_with_the_by_product_adsorbed_eV": {"r²SCAN+rVV10": 0.42, "rev-vdW-DF2": 0.57, "optB88-vdW": 0.59, "spread": "0.17 eV (40%)"}, "reaction_energy_with_the_by_product_in_the_gas_eV": {"r²SCAN+rVV10": 2.07, "rev-vdW-DF2": 1.86, "optB88-vdW": 1.59, "spread": "0.48 eV (23%)"}, "the_same_with_the_product_settled_to_a_lower_form_which_the_rates_do_not_use_eV": {"r²SCAN+rVV10": 1.45, "rev-vdW-DF2": 1.27, "optB88-vdW": 1.01, "spread": "0.44 eV (30%)"}, "vibrations": "calculated", "notes_on_the_results": {"doubts": ["The layer is crowded, in that its weakest molecule gains 0.5 eV less than a lone one in r²SCAN+rVV10. Any one molecule's loss can relieve that, so a fast loss may only thin the layer."]}}}, "SiO₂": {"form": "a layer of C₆H₆N from aniline, held by N–Si bonds, in place of some of the face's OH (aniline + OH* → C₆H₆N* + H₂O)", "molecules_in_the_cell": 5, "molecules_per_nm2": 3.4, "height_Å": 3.9, "bonds_to_the_face": {"N–Si": {"mean_Å": 1.7}}, "hydrogen_bonds": {"the face's O–H to its N": {"for_each_molecule": 0.2, "mean_Å": 1.78}, "its N–H to the face's O": {"for_each_molecule": 0.2, "mean_Å": 2.17}}, "share_of_the_face_hidden_from_above": 0.81, "widest_opening_from_above_Å": 3.2, "widest_opening_with_one_missing_Å": 4.3, "energy_of_adding_the_first_eV": {"r²SCAN+rVV10": 0.11, "rev-vdW-DF2": 0.12, "optB88-vdW": -0.07, "HSE06-D3(BJ)": -0.05, "ωB97M-V": 0.0, "spread": "0.19 eV (173%)"}, "notes_on_the_results": {"doubts": ["By r²SCAN+rVV10 this form wouldn't be taken up in 100 s at 100 Pa and then stay for a second, between 100 and 300 °C, so the layer may not form.", "At 200 °C, with the inhibitor at 100 Pa and what it gives off at 0.1 Pa, this layer's free energy is about 0.4 eV a cell above that of a layer of 1 molecule, by r²SCAN+rVV10 and a lone molecule's thermal terms. So it would fill only with more of the inhibitor, or less of that gas."]}}}, "precursor_on_a_full_layer": {"Mo(110)": {"whole_molecule": {"held_by": "bonding of its Ga to an inhibitor's C and hydrogen bonding of its Cl to an inhibitor's H", "shortest_distances_Å": {"its Cl to an inhibitor's H": 2.54, "its Ga to an inhibitor's C": 2.06}, "height_of_its_Ga_above_the_undisturbed_layer's_highest_heavy_atom_Å": 2.0, "bader_charge_of_the_bound_molecule_e": -0.31, "binding_energy_eV": {"r²SCAN+rVV10": -1.56, "rev-vdW-DF2": -1.34, "optB88-vdW": -1.46, "spread": "0.22 eV (14%)"}, "vibrations": "estimated", "desorption": {"log10_prefactor_per_second_at_250_C": 17.2, "log10_rate_constant_per_second": {"r²SCAN+rVV10": [-0.1, 3.2, 5.5], "rev-vdW-DF2": [2.5, 5.3, 7.2], "optB88-vdW": [1.0, 4.1, 6.2], "spread": [2.6, 2.1, 1.7]}}}}, "SiO₂": "It wasn't calculated, since this layer isn't shown to stay at any of these temperatures, by any of the methods."}, "precursor_on_a_layer_with_one_molecule_missing": {"Mo(110)": {"not_searched": ["No further reaction was searched, since in the learned potential the precursor reacts freely with the face itself."], "whole_molecule": {"held_by": "bonding of its Ga to an inhibitor's N and bonding of its Cl to the face's Mo", "shortest_distances_Å": {"its Cl to the face's Mo": 2.69, "its Ga to an inhibitor's N": 1.94}, "height_of_its_Ga_above_the_undisturbed_layer's_highest_heavy_atom_Å": 1.4, "bader_charge_of_the_bound_molecule_e": -0.22, "binding_energy_eV": {"r²SCAN+rVV10": -1.78, "rev-vdW-DF2": -1.52, "optB88-vdW": -1.69, "spread": "0.26 eV (15%)"}, "vibrations": "estimated", "desorption": {"log10_prefactor_per_second_at_250_C": 17.2, "log10_rate_constant_per_second": {"r²SCAN+rVV10": [-2.7, 1.1, 3.7], "rev-vdW-DF2": [0.4, 3.6, 5.8], "optB88-vdW": [-1.7, 2.0, 4.4], "spread": [3.1, 2.5, 2.1]}}}, "fastest_reaction_by_r²SCAN+rVV10_at_250_C": {"equation": "GaCl₃ → its products* (Ga–Cl parted)", "doubts": ["Some of these results are doubtful; see the notes after them."], "sort": "the reaction of a pose as DFT relaxed it", "reaction_energy_eV": {"r²SCAN+rVV10": -5.11, "rev-vdW-DF2": -4.79, "optB88-vdW": -4.81, "spread": "0.32 eV (6%)"}, "vibrations": "estimated", "notes_on_the_results": {"doubts": ["No barrier was found on the path to its product, so its rate is an upper limit.", "That nothing hinders its way from the gas is the learned potential's finding alone."]}}, "other_reactions": [{"doubts": ["Some of these results are doubtful; see the notes after them."], "r²SCAN+rVV10": {"reaction_energy_eV": -4.33}, "notes_on_the_results": {"doubts": ["Its top is a constrained structure, and no saddle.", "Its top is a structure with the whole precursor held where its way in between the inhibitors was hardest in the learned potential. That top, and so the barrier, are those of getting in between the inhibitors, and not of the change in bonds.", "Other bonds changed too, or an inhibitor was pushed up, and the energies include that."]}}]}, "SiO₂": "It wasn't calculated, since this layer isn't shown to stay at any of these temperatures, by any of the methods."}, "comparison": {"about": "These are calculated steps on ideal slabs, and no forecast of whether or where a film grows, even where the methods agree. A rule that we built on such steps called 22 of 50 published cases of selective deposition rightly (44%), where always saying “no selectivity” gets 25. What follows comes from the same states as the rates above. The precursor's uptake is how often an empty site gains it for at least a second. Where the bound molecule stays that long, every collision is assumed to count, less any that a calculated saddle before that state turns back. Otherwise it's the collisions times the chance of its likeliest reaction that leaves its central atom there. It has a range where a product can fall back or carry that atom off, or where the whole molecule, if it ignored its neighbours, would fill most sites but leaves within a second, as the further step that uses that state up takes a second or no time. Where r²SCAN+rVV10 has a by-product leave within that second, its calculated exit is the further step, and gives no range. By our own criterion the inhibitor stays where a lone molecule takes the layer's form within 100 s at 100 Pa, and then can't return to the gas within a second. A form that loses an H to a metal, or an acidic one to a bare metallic nitride's N or a metal's adsorbed O (whose hop to the metal is assumed), stays instead unless it's over 0.2 eV uphill in free energy, with that H adsorbed or gone as H₂ at 0.1 Pa, and always where we lack the H's energy. The layer is then taken to be complete, unless heat removes one of its molecules, or takes one over the top of a scission on a metal (other than a β hydrogen's), within a second, which may only thin it, and the precursor then has no rate. Nor has it where a form that wouldn't last crosses such a top, or loses one of two fragments other than H, sooner than it returns to the gas. Otherwise, where no form stays the surface is taken to be clean, though a few molecules may still break there, and where only another form does, whose layer wasn't calculated, the precursor has no rate. A layer is full by our own cut-off on what a further molecule gains, and a missing molecule's site is as it was before the inhibitor came. Further bonds, cross-links and reactions of a molecule's leftover ligands are left out, and only a few sorts of loss were searched. A form that has given off a by-product is assumed not to return, though on a hydroxylated oxide it might, by taking a neighbouring OH's proton.", "the_inhibitor's_fate": {"Mo(110)": {"note": "These leave out its decomposition, which has no calculated rate.", "r²SCAN+rVV10": ["stays unless it decomposes", "stays unless it decomposes", "stays unless it decomposes"], "rev-vdW-DF2": ["stays unless it decomposes", "stays unless it decomposes", "stays unless it decomposes"], "optB88-vdW": ["stays unless it decomposes", "stays unless it decomposes", "stays unless it decomposes"]}, "SiO₂": {"r²SCAN+rVV10": ["reacts too slowly to stay", "reacts too slowly to stay", "reacts too slowly to stay"], "rev-vdW-DF2": ["reacts too slowly to stay", "reacts too slowly to stay", "reacts too slowly to stay"], "optB88-vdW": ["reacts too slowly to stay", "reacts too slowly to stay", "reacts too slowly to stay"], "HSE06-D3(BJ)": ["reacts too slowly to stay", "reacts too slowly to stay", "reacts too slowly to stay"], "ωB97M-V": ["reacts too slowly to stay", "reacts too slowly to stay", "reacts too slowly to stay"]}}, "log10_of_the_precursor's_uptake_on_Mo(110)_over_that_on_SiO₂": {"without the inhibitor": {"r²SCAN+rVV10": [0.0, 0.1], "rev-vdW-DF2": [1.0, 1.5, 2.0], "optB88-vdW": [0.2, 0.6, 1.2]}}, "at_250_C": {"the inhibitor": "By r²SCAN+rVV10, on Mo(110) the inhibitor stays unless it decomposes, and on SiO₂ it reacts too slowly to stay. On Mo(110) no rate is given for the layer's loss by heat. On SiO₂ the inhibitor would react in about 10^4.9 s, so a longer dose or a slightly lower barrier would leave some of it. On SiO₂ the inhibitor's own barrier is rough, as its top is no saddle.", "without the inhibitor": "By r²SCAN+rVV10, on Mo(110) the precursor is taken up by reacting (GaCl₃ → Ga* + Cl* + Cl* + Cl*, in which further bonds part too), at about 10^4 s⁻¹. On Mo(110) DFT didn't search for a barrier on the way to that path's start, so the rate may be too high. On SiO₂ the precursor is taken up by reacting (O–H* + GaCl₃ → O–GaCl₂* + HCl), at about 10^4 s⁻¹. Its calculated uptake is within tenfold on the two by r²SCAN+rVV10 and optB88-vdW, but at least tenfold faster on Mo(110) by rev-vdW-DF2. It's over 1 s⁻¹ on both by all 3 methods."}}, "run_times": {"about": "Measured hours of all the calculations that this pair draws on, most of which other records share. A card is a GPU.", "programs": ["dft", "dft", "PET-MAD-S 1.6.0", "simple-dftd3 1.7"], "r²SCAN+rVV10": {"core_hours": 869.88}, "rev-vdW-DF2": {"core_hours": 92.95}, "optB88-vdW": {"core_hours": 100.1}, "HSE06-D3(BJ)": {"core_hours": 14.21, "card_hours": 0.09}, "ωB97M-V": {"core_hours": 22.92, "card_hours": 0.16}, "searches, and other runs": {"core_hours": 313.96, "card_hours": 0.2}}}